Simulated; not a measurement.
{"formula": "CuGeO3", "space_group": "Pmma", "property": "the electronic and static permittivities, Born charges and optical vibrations at Γ", "method": {"name": "the dielectric response, starting from the crystal as relaxed in revPBE", "program": "our DFT code", "run_in": "revPBE", "as_run": ["Our DFT code calculated the response to a field and the vibrations at Γ by perturbation theory in revPBE, for the relaxed crystal, in its magnetic order."], "by_quantity": ["birefringence: revPBE, of the electrons alone, at long wavelengths; in size", "refractive index: revPBE, of the electrons alone, at long wavelengths"], "in_general": "Perturbation theory gives the electronic permittivity and, except in most magnets, the Born charges. Where it can't take the ground state's functional, another stands in. Harmonic vibrations give the ions' part. Against measurements, r²SCAN's electronic permittivity was typically 5% off (HSE06's 2%), at worst 31% high or 66% low, and the top frequency 3%. Across 120 crystals, r²SCAN's static permittivity was typically 4% off below 20, and 21% above. Our DFT code gives the electrons' response and force constants. A repeat uses VASP. Our own scripts take slopes where runs give only forces or Berry phases, impose symmetry and sum rules, find the modes, and apply Gonze and Lee's formulas.", "caveats": ["In our tests r²SCAN's ε∞ was 7% above measurement in GaAs, but 29% in Cu₂O, whose band edge has d states."]}, "notes": ["Our DFT code calculated the response to a field and the vibrations at Γ by perturbation theory in revPBE, for the relaxed crystal, in its magnetic order."], "caution": "Some of these results are doubtful; see the notes after them.", "structure": {"cell": {"a": 10.157, "b": 3, "c": 6.431}, "sites": [["Cu", "2a", 0, 0, 0], ["Ge", "2f", 0.25, 0.5, 0.2583], ["O", "2e", 0.25, 0, 0.4132], ["O", "4j", 0.1043, 0.5, 0.1027]], "relaxed_in": "revPBE", "starting_structure": "a measured one from the Crystallography Open Database"}, "values": {"electronic_permittivity": 4.02, "static_permittivity": 5.6, "refractive_index": 2.005, "birefringence": 0.962, "lowest_optical_vibration_at_Γ_in_cm⁻¹": 16, "highest_vibration_at_Γ_without_the_longitudinal_shift_in_cm⁻¹": 776, "highest_vibration_at_Γ_with_the_longitudinal_shift_in_cm⁻¹": 776}, "notes_on_the_results": {"notes": ["Electronic permittivity ε∞, with the ions held: 4.05 along a, 5.88 along b and 2.14 along c, with a mean of 4.02. Well below the gap and above the vibrations, the mean gives a refractive index of 2.005, and the birefringence is 0.962. Light that passes straight through the layers has indices of 2.013 and 2.424, which differ by 0.410. In revPBE, whose gaps are usually too narrow, the least direct gap is only 1.07 eV, so the index and the figures that follow from it may be too large. In our tests r²SCAN's ε∞ was 7% above measurement in GaAs, but 29% in Cu₂O, whose band edge has d states.", "Born charges in e, as means over directions: Cu +1.58 (principal values +0.45, +1.85 and +2.45), Ge +3.12 (principal values +1.88, +3.56 and +3.92), O1 −1.67 (principal values −2.74, −1.23 and −1.05), O2 −1.51 (principal values −2.40, −1.64 and −0.51).", "Static permittivity, with the ions free and the cell held: 6.59 along a, 7.61 along b and 2.58 along c, with a mean of 5.59. For a field straight across the layers it is 2.58. Of the 1.57 that the ions add to the mean, 0.38 comes from the vibration at 246 cm⁻¹ (kinetic energy 60% O and 39% Cu), 0.38 from that at 520 cm⁻¹ (73% O and 24% Cu) and 0.31 from that at 670 cm⁻¹ (86% O and 12% Ge). The polar vibrations' mean frequency, weighted by what each adds and taken over inverse squares, is 355 cm⁻¹. That leaves out those under 197 cm⁻¹, which together add only 0.05.", "Optical vibrations at Γ, without the longitudinal shift, run from 16 to 776 cm⁻¹, and number 27. The lowest one's kinetic energy is 54% Cu and 41% O, and the highest one's 88% O and 12% Ge. With the field that a long polar wave brings, the polar vibrations reach 758 cm⁻¹ at most, so the highest frequency is still the 776 of one that isn't polar.", "The lowest frequency is too near zero to tell whether the crystal would distort, since for such a vibration a real one under 20 cm⁻¹ can't be told from an imaginary one."], "on_the_method": {"caveats": ["In revPBE, whose gaps are usually too narrow, the least direct gap is only 1.07 eV, so the index and the figures that follow from it may be too large.", "The lowest frequency is too near zero to tell whether the crystal would distort, since for such a vibration a real one under 20 cm⁻¹ can't be told from an imaginary one.", "Its layers, chains or molecules are all but unbound in this functional, so its volume probably depends on where the relaxation stopped."]}}, "run_times": {"this_calculation": ["Our DFT code, revPBE DFPT Γ-point phonons, permittivity and Born charges with their ground state (20 atoms, 75 k-points, 144-point k-mesh for the field's response in a reduced basis, spin-polarised): 19 min on 16 vCPUs (Intel Xeon)."]}}